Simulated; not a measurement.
{"material": "amorphous In₂O₃ on GaN", "family": "amorphous insulators on GaN and silicon carbide", "design": {"channel": "GaN", "host": "In", "guest": null, "share": 0.3, "nitrogen": 0}, "what": "one cell of amorphous In₂O₃", "formula": "In46O69", "method": "Quenched from the melt with the learned potential PET-MAD, which also gave the vibrations, and relaxed with its cell in r²SCAN (our DFT code). The gap with vibrations is from one snapshot, so its difference from the gap at rest is noisy. A gap is at Γ. It passes over one filled level for every 20 anions, and up to as many empty ones that are spread over fewer than ten atoms. The optical permittivity is from r²SCAN in VASP.", "check_against_measurements": {"summary": "Barriers for holes were compared with 18 photoemission values from three groups, mostly of simple oxides on GaN. A change of insulator within one group's values was 0.63 eV off, against 1.03 eV for predicting no change, but among the metal oxides alone it was hardly better than predicting no change. Barriers for electrons failed the same check (1.6 eV off, no better than no change), and oxynitrides, the interface's own dipole and the other properties are unchecked.", "properties": {"barrier for holes": {"bar": "missed, with an error in a change of 0.63 eV, where 0.5 was allowed and predicting no change gives 1.03", "least_change_taken_as_resolved": "0.65 eV"}}, "failed": {"barrier for electrons": "an error in a change of 1.63 eV, against a bar of 0.50 and 1.60 for predicting no change"}}, "known_limit": "Against 12 measured cases on GaN and SiC, ten of this method's conduction edges were within about 0.8 eV, as often high as low. MgO's was about 3 eV too low, and that of an oxide of Al and Ti 1.5 eV too high. So a change in the barrier for electrons between insulators was no better than predicting none.", "caveats": ["By our own rule, a cell is partly crystallised if its cations' strongest Bragg peak is over half a perfect crystal's. Glassy ones have 0.15 to 0.4 of it, and some lie between.", "The hybrid's gaps of these glasses can miss those of real films by about 2 eV either way. Silica's is 9.9 eV against a measured 8.9 (Afanas'ev and Stesmans, 2000), and MgO's barriers on GaN are 2.3 eV for holes and 0.1 for electrons, against a measured 1.2 and 2.8 (Supardan and colleagues, 2019)."], "quench_ps": 13.8, "partly_crystallised": false, "density_g_cm3": 6.648, "optical_permittivity_zz": 4.502, "gap_ev": {"r2scan": 1.05, "hse06": 1.971, "dielectric_dependent_pbe0": 2.439, "dielectric_dependent_pbe0_with_vibrations": 2.439}, "cations": {"In": {"anions_around": 5.435, "median_bond_angstrom": 2.158}}, "largest_force_left_ev_angstrom": 0.045, "structure_from_learned_potential": {"lattice_angstrom": [[11.686, 0.0, 0.0], [0.0, 11.686, 0.0], [0.0, 0.0, 11.686]], "sites_fractional": [["O", 0.2034, 0.6648, 0.7234], ["In", 0.8951, 0.4067, 0.5234], ["In", 0.8075, 0.8668, 0.3126], ["O", 0.5504, 0.1406, 0.9325], ["O", 0.6969, 0.8973, 0.9341], ["O", 0.4934, 0.5498, 0.6961], ["O", 0.6014, 0.6134, 0.0474], ["In", 0.4586, 0.9219, 0.6449], ["O", 0.0195, 0.3216, 0.3971], ["O", 0.3801, 0.7609, 0.5791], ["O", 0.4487, 0.6907, 0.2927], ["O", 0.5905, 0.0602, 0.661], ["O", 0.2519, 0.391, 0.7034], ["O", 0.0724, 0.5644, 0.5406], ["O", 0.8926, 0.8481, 0.6672], ["In", 0.163, 0.4079, 0.4754], ["In", 0.7415, 0.9437, 0.6345], ["O", 0.4038, 0.6503, 0.922], ["O", 0.2253, 0.235, 0.4732], ["In", 0.38, 0.6742, 0.745], ["In", 0.3139, 0.5834, 0.3064], ["In", 0.1508, 0.5762, 0.0514], ["In", 0.6367, 0.2307, 0.5736], ["In", 0.4731, 0.164, 0.7691], ["In", 0.2649, 0.3506, 0.1726], ["O", 0.206, 0.186, 0.1968], ["In", 0.8597, 0.1331, 0.4373], ["In", 0.5872, 0.7492, 0.9098], ["In", 0.999, 0.4383, 0.2505], ["O", 0.3122, 0.516, 0.4907], ["O", 0.8762, 0.4906, 0.3712], ["O", 0.0887, 0.1206, 0.7016], ["O", 0.9363, 0.8016, 0.9672], ["O", 0.8483, 0.0619, 0.7462], ["O", 0.1877, 0.4521, 0.3029], ["In", 0.7402, 0.5998, 0.3611], ["O", 0.7144, 0.0162, 0.1939], ["O", 0.789, 0.138, 0.9836], ["O", 0.7615, 0.981, 0.4549], ["In", 0.3571, 0.0954, 0.4573], ["O", 0.8315, 0.7347, 0.4356], ["In", 0.8214, 0.5341, 0.8056], ["O", 0.0225, 0.3643, 0.6439], ["O", 0.6492, 0.4886, 0.2573], ["In", 0.0357, 0.9604, 0.6265], ["O", 0.5008, 0.8393, 0.0534], ["O", 0.6928, 0.6557, 0.8034], ["O", 0.4208, 0.2449, 0.613], ["In", 0.9428, 0.2232, 0.7306], ["In", 0.9348, 0.696, 0.5716], ["In", 0.2258, 0.3363, 0.8783], ["In", 0.106, 0.5079, 0.7157], ["O", 0.3522, 0.3512, 0.9989], ["O", 0.6082, 0.2867, 0.7413], ["O", 0.5948, 0.3828, 0.9798], ["In", 0.454, 0.5074, 0.0239], ["O", 0.104, 0.3971, 0.1008], ["In", 0.125, 0.863, 0.3447], ["In", 0.8762, 0.6775, 0.0782], ["O", 0.2105, 0.8719, 0.1773], ["O", 0.6544, 0.2641, 0.1679], ["In", 0.8093, 0.1719, 0.1591], ["In", 0.4958, 0.2447, 0.0767], ["O", 0.0119, 0.0205, 0.9836], ["O", 0.4428, 0.8379, 0.812], ["In", 0.5767, 0.7301, 0.1814], ["In", 0.7135, 0.4426, 0.1019], ["O", 0.3223, 0.0375, 0.6256], ["O", 0.8267, 0.2479, 0.5818], ["O", 0.1227, 0.9091, 0.7766], ["O", 0.9694, 0.6285, 0.7552], ["O", 0.1117, 0.4838, 0.8966], ["In", 0.5755, 0.329, 0.3246], ["O", 0.62, 0.8507, 0.3106], ["In", 0.2392, 0.2042, 0.6502], ["O", 0.7617, 0.7133, 0.2038], ["In", 0.3346, 0.8227, 0.9734], ["O", 0.2973, 0.1764, 0.8243], ["O", 0.4766, 0.1719, 0.3571], ["In", 0.6964, 0.2557, 0.887], ["O", 0.4765, 0.9545, 0.4571], ["O", 0.0137, 0.605, 0.1612], ["O", 0.228, 0.0166, 0.3534], ["In", 0.2931, 0.032, 0.1693], ["O", 0.0802, 0.8162, 0.5225], ["In", 0.5085, 0.7774, 0.4391], ["O", 0.8501, 0.3506, 0.8377], ["O", 0.5795, 0.383, 0.4955], ["In", 0.1029, 0.158, 0.3484], ["O", 0.8417, 0.5273, 0.9866], ["In", 0.1505, 0.0637, 0.8727], ["O", 0.9744, 0.8691, 0.2412], ["O", 0.0686, 0.2444, 0.8884], ["O", 0.8736, 0.3494, 0.1318], ["O", 0.8068, 0.5422, 0.619], ["O", 0.4651, 0.0758, 0.1439], ["In", 0.0641, 0.8831, 0.0809], ["In", 0.4317, 0.4229, 0.5907], ["In", 0.0627, 0.7575, 0.8305], ["In", 0.2147, 0.6913, 0.539], ["O", 0.6936, 0.1939, 0.4004], ["In", 0.5998, 0.9988, 0.0469], ["O", 0.4417, 0.3696, 0.2014], ["O", 0.5997, 0.6263, 0.4658], ["In", 0.5998, 0.0381, 0.3427], ["O", 0.167, 0.743, 0.9787], ["O", 0.6125, 0.8181, 0.6195], ["O", 0.9344, 0.1346, 0.2741], ["In", 0.8544, 0.9807, 0.908], ["In", 0.9723, 0.3665, 0.9805], ["O", 0.0148, 0.0568, 0.4779], ["O", 0.2668, 0.9867, 0.9885], ["In", 0.6423, 0.6349, 0.6335], ["O", 0.2119, 0.7114, 0.3657], ["O", 0.3085, 0.552, 0.1261]]}, "structure_after_r2scan": {"lattice_angstrom": [[11.566, -0.044, 0.257], [-0.044, 11.575, 0.098], [0.257, 0.098, 11.92]], "sites_fractional": [["O", 0.2025, 0.6638, 0.7215], ["In", 0.8941, 0.4133, 0.5246], ["In", 0.8092, 0.869, 0.3129], ["O", 0.55, 0.1398, 0.9343], ["O", 0.6991, 0.8919, 0.9391], ["O", 0.4866, 0.5501, 0.6944], ["O", 0.606, 0.616, 0.0504], ["In", 0.4513, 0.9263, 0.6434], ["O", 0.0165, 0.3183, 0.3963], ["O", 0.3794, 0.7606, 0.5811], ["O", 0.4556, 0.6816, 0.2995], ["O", 0.5844, 0.0618, 0.6626], ["O", 0.2536, 0.3903, 0.7028], ["O", 0.0696, 0.566, 0.5423], ["O", 0.8922, 0.8565, 0.6622], ["In", 0.1588, 0.4047, 0.4725], ["In", 0.7388, 0.9486, 0.637], ["O", 0.4125, 0.651, 0.9202], ["O", 0.2269, 0.2332, 0.4735], ["In", 0.3782, 0.6792, 0.7491], ["In", 0.3148, 0.5793, 0.301], ["In", 0.1546, 0.5763, 0.0491], ["In", 0.6291, 0.2368, 0.5749], ["In", 0.4775, 0.1677, 0.7773], ["In", 0.2658, 0.3514, 0.168], ["O", 0.2066, 0.1856, 0.1984], ["In", 0.857, 0.1387, 0.4386], ["In", 0.5857, 0.7494, 0.9119], ["In", 0.9981, 0.4337, 0.2484], ["O", 0.3083, 0.5137, 0.487], ["O", 0.8756, 0.488, 0.3704], ["O", 0.0856, 0.1237, 0.7037], ["O", 0.9401, 0.8014, 0.968], ["O", 0.8321, 0.0701, 0.7567], ["O", 0.1864, 0.4495, 0.3007], ["In", 0.7423, 0.6013, 0.3595], ["O", 0.7177, 0.0133, 0.1977], ["O", 0.7788, 0.129, 0.9917], ["O", 0.7588, 0.9819, 0.4558], ["In", 0.3491, 0.0866, 0.4478], ["O", 0.8416, 0.7341, 0.4302], ["In", 0.8177, 0.5335, 0.808], ["O", 0.0248, 0.3637, 0.6363], ["O", 0.6542, 0.4877, 0.2586], ["In", 0.0483, 0.9621, 0.6237], ["O", 0.4982, 0.8403, 0.0558], ["O", 0.6866, 0.6518, 0.8037], ["O", 0.4275, 0.2437, 0.6193], ["In", 0.9371, 0.2234, 0.7224], ["In", 0.9335, 0.7021, 0.5717], ["In", 0.2339, 0.3375, 0.8767], ["In", 0.1039, 0.5053, 0.7147], ["O", 0.3568, 0.3508, 0.9958], ["O", 0.6146, 0.289, 0.7444], ["O", 0.6031, 0.3818, 0.9812], ["In", 0.4605, 0.5075, 0.0215], ["O", 0.1073, 0.3968, 0.0985], ["In", 0.1238, 0.853, 0.3382], ["In", 0.8757, 0.6747, 0.077], ["O", 0.2163, 0.8614, 0.1719], ["O", 0.6555, 0.2609, 0.1707], ["In", 0.815, 0.1686, 0.1594], ["In", 0.5, 0.2441, 0.0796], ["O", 0.0053, 0.0247, 0.9895], ["O", 0.4328, 0.8462, 0.8125], ["In", 0.5784, 0.733, 0.1819], ["In", 0.7154, 0.4389, 0.1038], ["O", 0.3027, 0.0291, 0.6125], ["O", 0.8219, 0.2517, 0.5814], ["O", 0.1129, 0.913, 0.7806], ["O", 0.968, 0.6289, 0.756], ["O", 0.1161, 0.4869, 0.8945], ["In", 0.5724, 0.3287, 0.3245], ["O", 0.6191, 0.8495, 0.3126], ["In", 0.2437, 0.2022, 0.6489], ["O", 0.7635, 0.7158, 0.2053], ["In", 0.3354, 0.8285, 0.9771], ["O", 0.2987, 0.1727, 0.8208], ["O", 0.474, 0.1693, 0.3514], ["In", 0.7015, 0.2491, 0.885], ["O", 0.476, 0.9537, 0.4603], ["O", 0.0118, 0.6022, 0.1583], ["O", 0.2234, 0.0103, 0.3466], ["In", 0.2904, 0.0296, 0.1663], ["O", 0.0857, 0.8179, 0.5208], ["In", 0.5068, 0.7741, 0.4411], ["O", 0.8556, 0.3499, 0.8373], ["O", 0.5731, 0.3867, 0.491], ["In", 0.1026, 0.1567, 0.3498], ["O", 0.8449, 0.5258, 0.9847], ["In", 0.144, 0.0685, 0.873], ["O", 0.979, 0.8716, 0.2383], ["O", 0.0744, 0.2467, 0.8903], ["O", 0.8773, 0.3463, 0.1303], ["O", 0.8074, 0.5457, 0.6226], ["O", 0.4631, 0.0736, 0.1408], ["In", 0.0699, 0.8845, 0.0767], ["In", 0.4249, 0.4263, 0.5899], ["In", 0.0663, 0.7524, 0.8316], ["In", 0.2178, 0.6883, 0.5376], ["O", 0.69, 0.1977, 0.4046], ["In", 0.6071, 0.001, 0.0503], ["O", 0.4429, 0.3728, 0.1981], ["O", 0.6056, 0.6297, 0.4721], ["In", 0.6037, 0.039, 0.3478], ["O", 0.1709, 0.7425, 0.9738], ["O", 0.6098, 0.8205, 0.6281], ["O", 0.9345, 0.1338, 0.2765], ["In", 0.8567, 0.9778, 0.9086], ["In", 0.9769, 0.3702, 0.9779], ["O", 0.0114, 0.0646, 0.4848], ["O", 0.2519, 0.9887, 0.9913], ["In", 0.6412, 0.6371, 0.6367], ["O", 0.2168, 0.7085, 0.3667], ["O", 0.3113, 0.555, 0.1231]]}, "run_times": ["r²SCAN and HSE06 on the channel's crystal in our DFT code (4 atoms): 11 s on 16 vCPUs (Intel Xeon).", "melt, quench and vibrations of the glass with PET-MAD, 6 runs (115 atoms): 1,498 to 3,510 s each on 4 vCPUs (AMD EPYC, Intel Xeon).", "r²SCAN relaxation of the glass in our DFT code, 6 runs (115 atoms): 99 to 531 s each on 16 vCPUs (AMD EPYC, Intel Xeon).", "levels of the glass in our DFT code, once with HSE06 and twice with dielectric-dependent PBE0, 6 runs (115 atoms): 359 to 813 s each on 16 vCPUs (AMD EPYC, Intel Xeon).", "melt and quench of the insulator on the channel with PET-MAD, 10 runs (302 atoms): 942 to 2,006 s each on 16 vCPUs (AMD EPYC, Intel Xeon).", "r²SCAN relaxation of the stack in our DFT code, 10 runs (392 atoms): 394 to 860 s each on 16 vCPUs (AMD EPYC, Intel Xeon)."]}